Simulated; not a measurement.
{"material": "Fm-3m Ag(110) on Fm-3m Co₂MnSn(110)", "family": "joints between two conductors", "design": {"substrate": "Co2MnSn", "film": "Ag", "fit": 1}, "method": "One abrupt interface between two stoichiometric slabs in vacuum, at 0 K, with the film strained to the substrate. Indices are on the axes of each space group's standard setting. Each crystal was relaxed beforehand in r²SCAN+rVV10 in VASP. The learned potential PET-MAD ranked its faces and endings, and with D3 chose the arrangement, and but for magnetic metals and some other magnets set the film's thinning and inner displacements and each slab's far face, which DFT holds as they are. r²SCAN+rVV10 in our DFT code (PAW, 480 eV, dipole correction) relaxed up to 6 Å on each side of the interface, and the same atoms of each slab alone, for up to three pairs of endings. The values are those of the pair with the highest work of separation less the cost of its two cuts, which is the potential's less what the bare slabs gain in DFT.", "check_against_measurements": {"summary": "The works were compared with published values for 30 pairs. The 6 pairs of solid elements, whose values rest on estimated surface energies, were 0.27 J/m² off (root mean square), but the 24 of a metal on a carbide, nitride or boride, mostly measured as liquid drops and then raised by 28% (the median by which the solid metals' calculated surface energies exceed their liquids' measured surface tensions), were 1.3 J/m² too high on average, and their differences hardly beat predicting none (1.15 against 1.26 J/m²). The work functions of 41 faces, nearly all of elements, were 0.31 eV off, and 0.11 eV too low on average. Works between other compounds, and the distance, are unchecked. About a fifth of the library was added after this comparison: most of its magnets, ordered alloys and semimetals, every crystal of over 24 atoms, and those with Pr, Nd or a noble gas.", "properties": {"work of separation": {"bar": "missed, with an error in a change of 1.18 J/m², against a bar of 0.45 and 1.44 for predicting no change", "least_change_taken_as_resolved": "1.45 J/m²"}, "contact potential": {"bar": "missed, with an error in a change of 0.41 eV, against a bar of 0.30 and 0.82 for predicting no change", "least_change_taken_as_resolved": "0.45 eV"}}}, "warnings": ["r²SCAN often makes a magnetic metal's moments too large, as it may Co₂MnSn's.", "Nothing tests how far the two crystals would react in time, or whether this interface could be grown. Other faces, endings or oxygen contents can give very different values."], "substrate": {"formula": "Co2MnSn", "space_group": "Fm-3m", "lattice_lengths_A": [5.935, 5.935, 5.935], "face": "(110)", "cells_in_the_ending": 1, "outer_planes_before_relaxing": "Co₂MnSn, Co₂MnSn at 2.1 Å", "on_the_relaxed_bare_face": "each element's outermost atom lies at a depth of 0.0 Å for Sn, 0.1 Å for Co and 0.2 Å for Mn", "bare_work_function_eV": 4.56}, "film": {"formula": "Ag", "space_group": "Fm-3m", "lattice_lengths_A": [4.083, 4.083, 4.083], "face": "(110)", "cells_in_the_ending": 1, "outer_planes_before_relaxing": "Ag, Ag at 1.4 Å, Ag at 2.9 Å", "note": "The lattice lengths are the unstrained crystal's, and the bare levels the strained film's.", "bare_work_function_eV": 4.15}, "fit": "2 cells of Ag(110) on 1 of Co₂MnSn(110), with [001] along [1-10], in 24.9 Å² and 40 atoms; the film is strained by +2.8% and +2.8% in the plane and −1.7% along its normal", "values": {"work_of_separation_J_per_m2": 2.39, "shortest_distance_across_A": 2.59, "contact_potential_eV": -0.41}, "standard_errors": {}, "definitions": {"work_of_separation_J_per_m2": "The energy to part the interface into two relaxed slabs, with the film still strained.", "shortest_distance_across_A": "The shortest distance between an atom of the substrate and one of the film.", "contact_potential_eV": "The film's work function less the substrate's, on the bare faces that join."}, "search": ["the learned potential PET-MAD, with D3's dispersion, relaxed 32 placings, and has a work of separation of 2.56 J/m² for this one", "Co₂MnSn ends, before relaxing and in one cell of its face, in Co₂MnSn, Co₂MnSn at 2.1 Å", "the potential has no spin, and was given Ni in place of Co and Cr in place of Mn", "in the search, magnetic Co₂MnSn kept its bulk's structure throughout"], "other_endings": [], "bonding": "shortest distance across 2.59 Å (Ag–Co, the film's atom first); contacts within 1.17 times their covalent radii and 0.7 Å of both atoms' shortest: Ag–Co 16.1 per nm² at 2.59–2.65 Å, Ag–Sn 8.0 per nm² at 2.97–2.98 Å, Ag–Mn 8.0 per nm² at 2.97–2.98 Å", "magnetism": ["bulk Co₂MnSn is ferromagnetic, with 1.0 µB on Co and 3.4 µB on Mn and 5.2 µB for each formula unit, which came lowest from 10 collinear starts in VASP's r²SCAN before it was relaxed, by 96 meV for each magnetic atom; longer and non-collinear orders weren't tried, and the real crystal's may differ", "in our DFT code's spheres, which differ from VASP's, its magnetic atoms nearest the interface have 1.4 µB on Co and 3.7 µB on Mn, against 1.6 µB on Co and 3.6 µB on Mn at the bare face; inside the slab they have 1.1 µB on Co and 3.4 µB on Mn", "with spins started as in the bulk, the joined cell has 34.2 µB, and its parts 35.1"], "moments_of_the_structures_atoms_bohr_magnetons": [1.58, 1.58, 3.75, -0.06, 1.13, 1.13, 3.41, -0.05, 1.08, 1.08, 3.37, -0.06, 1.06, 1.06, 3.39, -0.06, 1.15, 1.15, 3.36, -0.05, 1.38, 1.38, 3.66, -0.05, 0.0, 0.0, 0.0, -0.0, 0.0, 0.0, 0.0, -0.01, 0.0, 0.0, 0.0, 0.0, 0.0, -0.0, 0.0, 0.02], "structure": {"cell_A": [[4.197, 0.0, 0.0], [0.0, 5.935, 0.0], [0.0, 0.0, 35.84]], "symbols": "Co Co Mn Sn Co Co Mn Sn Co Co Mn Sn Co Co Mn Sn Co Co Mn Sn Co Co Mn Sn Ag Ag Ag Ag Ag Ag Ag Ag Ag Ag Ag Ag Ag Ag Ag Ag", "substrate_atoms": 24, "positions_from_the_learned_potential_A": [[0.0, 4.45, 6.76], [0.0, 1.48, 6.76], [2.1, 2.97, 6.76], [2.1, 0.0, 6.76], [2.1, 1.48, 8.86], [2.1, 4.45, 8.86], [0.0, 0.0, 8.86], [0.0, 2.97, 8.86], [0.0, 4.45, 10.96], [0.0, 1.48, 10.96], [2.1, 2.97, 10.96], [2.1, 0.0, 10.96], [2.1, 1.48, 13.06], [2.1, 4.45, 13.06], [0.0, 0.0, 13.06], [0.0, 2.97, 13.06], [0.0, 4.45, 15.15], [0.0, 1.48, 15.15], [2.1, 2.97, 15.15], [2.1, 0.0, 15.15], [2.1, 1.48, 17.25], [2.1, 4.45, 17.25], [0.0, 0.0, 17.25], [0.0, 2.97, 17.25], [4.18, 4.44, 29.08], [2.08, 2.96, 27.83], [4.18, 4.45, 26.33], [2.08, 2.96, 24.95], [4.18, 4.45, 23.51], [2.08, 2.96, 22.14], [4.18, 4.48, 20.65], [2.09, 2.97, 19.42], [4.18, 1.48, 29.08], [2.08, 5.93, 27.83], [4.18, 1.48, 26.33], [2.08, 5.93, 24.95], [4.18, 1.48, 23.51], [2.09, 5.93, 22.13], [4.18, 1.46, 20.65], [2.08, 5.94, 19.35]], "relaxed_positions_A": [[0.0, 4.45, 6.76], [0.0, 1.48, 6.76], [2.1, 2.97, 6.76], [2.1, 0.0, 6.76], [2.1, 1.48, 8.86], [2.1, 4.45, 8.86], [0.0, 0.0, 8.86], [0.0, 2.97, 8.86], [0.0, 4.45, 10.96], [0.0, 1.48, 10.96], [2.1, 2.97, 10.96], [2.1, 0.0, 10.96], [2.1, 1.49, 13.05], [2.1, 4.44, 13.05], [-0.0, 0.0, 13.05], [-0.0, 2.97, 13.06], [-0.0, 4.44, 15.17], [-0.0, 1.5, 15.17], [2.1, 2.97, 15.15], [2.1, 0.0, 15.13], [2.1, 1.49, 17.22], [2.1, 4.45, 17.22], [-0.0, 0.0, 17.23], [-0.0, 2.97, 17.31], [4.18, 4.45, 29.08], [2.09, 2.96, 27.83], [4.19, 4.45, 26.33], [2.09, 2.96, 24.95], [4.19, 4.45, 23.51], [2.09, 2.96, 22.15], [4.19, 4.47, 20.65], [2.09, 2.97, 19.42], [4.18, 1.48, 29.08], [2.09, 5.93, 27.83], [4.19, 1.48, 26.33], [2.09, 5.93, 24.95], [4.19, 1.48, 23.51], [2.09, 5.93, 22.12], [4.19, 1.46, 20.65], [2.09, 5.94, 19.34]], "largest_force_eV_per_A": 0.043}, "run_times": ["structure search with the learned potential PET-MAD and D3 (40 atoms): 82 s on 16 vCPUs (AMD EPYC).", "r²SCAN+rVV10 relaxation of a slab in our DFT code, 3 runs (16 to 40 atoms): 14 to 275 s each on 16 vCPUs (AMD EPYC, Intel Xeon).", "r²SCAN+rVV10 single point of a slab in our DFT code, 3 runs (16 to 40 atoms): 28 to 183 s each on 16 vCPUs (AMD EPYC, Intel Xeon)."]}